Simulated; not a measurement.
{"formula": "Ti2VC2", "space_group": "C2/m", "property": "surface energy and work function", "of": {"face": "(1 0 1)", "termination": "Ti2VC2, with Ti2VC2 at 2.04 Å beneath it as cut"}, "method": {"name": "r²SCAN on a slab", "program": "dft", "known_error": "In our r²SCAN tests on four faces of Fe and Ni, work functions were 0.25 to 1.0 eV too low, and Fe's mean surface energy matched measurement; other magnets' are untested."}, "notes": ["Those differ slightly, which adds to the error of any difference between the runs, and can by itself fail a check.", "The slab was started in the crystal's magnetic order, and no other was tried at the face.", "The surface stress is rough: in our test on one face of a metal, it went from 0.8 to 1.9 N/m with the mesh and the thickness.", "The moments are sizes, for each element's outermost atoms, however deep those lie. Each is within a sphere whose radius is about 0.4 of its atom's shortest bond, so a change in that bond at the face changes the value by that alone.", "The slab is bare and stoichiometric. A learned potential (PET-OMat) chose its cut and starting positions, from which r²SCAN relaxed it. A reconstruction may have been missed, and no other thickness was tried.", "The remaining notes are on the crystal's structure and ground state.", "r²SCAN can give a metal moments that are too large, or that the real one lacks, and can choose the wrong order."], "structure": {"cell": {"a": 9.592, "b": 4.34, "c": 5.967, "beta": 111.72}, "sites": [["Ti", "4i", 0.0139, 0, 0.2474], ["Ti", "4i", 0.3329, 0, 0.9169], ["V", "4i", 0.3473, 0, 0.4033], ["C", "4i", 0.1699, 0, 0.0881], ["C", "4i", 0.4958, 0, 0.7401]], "relaxed_in": "r²SCAN", "starting_structure": "a calculated one from the Alexandria database", "slab": {"atoms": 120, "thickness_A": 12.2, "surface_cell": {"a": 4.34, "b": 26.07, "gamma": 90.0}}}, "values": {"surface_energy_J_per_m2": 2.27, "work_function_eV": 4.05, "tensile_surface_stress_averaged_over_directions_N_per_m": 3.0, "outer_atoms_move_out_from_slab_middle_A": {"C": {"least": 0.01, "greatest": 0.12}, "Ti": {"least": -0.18, "greatest": -0.04}, "V": -0.05}, "moment_within_spheres_of_topmost_atoms_μB": {"V": 1.0}, "their_moment_within_spheres_in_the_crystal_μB": {"V": 0.58}}, "ground_state": {"method": "r²SCAN", "program": "dft", "energy_above_hull_meV_per_atom": 73, "magnetic_order": "antiferromagnetic"}, "notes_on_the_results": {"notes": ["The cut breaks 24.7 Ti–V (2.85 to 3.12 Å), 15.9 Ti–Ti (2.86 to 3.12 Å), 7.1 Ti–C (2.10 to 2.12 Å), 7.1 V–C (1.99 to 2.02 Å) and 1.8 V–V (2.72 Å) bonds per nm², for the two new faces together."]}, "run_times": {"this_property": ["The learned potential PET-OMat, first guess at the structure, which DFT may not use (20 atoms): 7 s on 4 vCPUs (AMD EPYC).", "The learned potential PET-OMat, screening and relaxations of candidate slabs, 5 runs: from 9 s (at most 96 atoms) to 2.4 min (at most 155 atoms, 6 faces) on 16 vCPUs, summing to 6.5 min.", "r²SCAN relaxation in a fixed cell, 2 runs (spin-polarised, cell with vacuum, 5 steps): 3.7 min (120 atoms, 18 k-points) and 4.9 min (100 atoms, 16 k-points) on 16 vCPUs.", "r²SCAN single point, 3 runs (spin-polarised): from 34 s (20 atoms, 900 k-points) to 4.8 min (120 atoms, 39 k-points, cell with vacuum) on 16 vCPUs (AMD EPYC), summing to 10 min.", "r²SCAN single point (20 atoms, 1,248 k-points, spin-polarised): 7.3 min on 16 vCPUs (AMD EPYC).", "r²SCAN relaxation in a fixed cell (20 atoms, 81 k-points, spin-polarised, cell with vacuum, 5 steps): 39 s on 16 vCPUs (AMD EPYC).", "r²SCAN single point, 2 runs (20 atoms, spin-polarised): 60 s (169 k-points, cell with vacuum) and 1.8 min (1,014 k-points) on 16 vCPUs.", "Together these used 9.6 vCPU-hours.", "These runs were for 3 cuts of its faces together."]}}